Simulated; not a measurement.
{"formula": "V3Ir", "space_group": "Pm-3n", "property": "relaxed structure and ground state", "method": {"name": "optB86b-vdW", "program": "VASP 6.6.1", "in_general": "The crystal is relaxed with density functional theory in VASP, a plane-wave PAW code, using optB86b-vdW, a nonlocal van der Waals functional, with spin. DFT starts from a learned potential's guess (PET-MAD or PET-OMat) where that lies near the starting structure, and from the starting structure too where the guess goes far. A few collinear magnetic orders are tried wherever a moment survives, and the relaxation keeps the starting symmetry unless such an order lowers it. All this is at 0 K, for perfectly ordered crystals, without zero-point energy, spin–orbit coupling or a Hubbard U. VASP gives the energies, forces and stresses, and our own optimiser moves the atoms and the cell, with the stress corrected for the finite cutoff."}, "values": {"volume_Å3_per_atom": 13.42, "density_g_per_cm3": 10.68, "formation_energy_eV_per_atom": -0.501, "band_gap_eV": 0.0, "magnetic_order": "none"}, "structure": {"cell": {"a": 4.752}, "sites": [["V", "6c", 0.25, 0, 0.5], ["Ir", "2a", 0, 0, 0]], "relaxed_in": "optB86b-vdW", "starting_structure": "a measured one from the Crystallography Open Database", "before_relaxation": {"space_group": "Pm-3n", "cell": {"a": 4.786}, "sites": [["V", "6c", 0.25, 0, 0.5], ["Ir", "2a", 0, 0, 0]]}}, "measured": ["Measured at an unlisted temperature: a = 4.786 Å (Giessen et al., Journal of the Less-Common Metals 13, 62, 1967; COD 1523683). The relaxed volume is 2.1% smaller."], "notes_on_the_results": {"notes": ["Relaxed V₃Ir: space group Pm-3n, 8 atoms in the primitive cell, 13.42 Å³ per atom, 10.68 g/cm³", "Neighbours: V has 10 V (2 at 2.38 and 8 at 2.91 Å) and 4 Ir at 2.66 Å. Ir has 12 V at 2.66 Å [icosahedron].", "Formation energy: −0.501 eV per atom, from bcc V (space group Im-3m) and fcc Ir (space group Fm-3m).", "Magnetism: no moments. No lower state came from starting with parallel or opposed spins.", "Band gap (optB86b-vdW): none, so it is a metal. The density of states at the Fermi level, averaged over about 0.1 eV, is 0.59 per eV per atom."]}, "run_times": {"this_calculation": ["VASP, optB86b-vdW single point, 7 runs (8 atoms): from 34 s (256 k-points, light settings) to 96 s (256 k-points, spin-polarised, light settings) on 16 vCPUs, summing to 7.5 min.", "VASP, optB86b-vdW single point, 3 runs (16 atoms, 128 k-points, spin-polarised, light settings): 3.5 to 4.2 min each on 32 vCPUs (Intel Xeon), summing to 12 min.", "The learned potential PET-OMat, finite-difference Hessian to precondition DFT's relaxation (8 atoms): 12 s on 4 vCPUs (AMD EPYC).", "VASP, optB86b-vdW relaxation (8 atoms, 256 k-points, 2 steps): 67 s on 16 vCPUs (AMD EPYC).", "VASP, optB86b-vdW single point with band energies (8 atoms, 500 k-points, bands at 72 k-points): 2.2 min on 16 vCPUs (AMD EPYC).", "Together these used 9.1 vCPU-hours."]}}